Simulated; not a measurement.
{"material": "monolayer SnO on TiS₂", "family": "contacts to monolayer semiconductors", "design": {"channel": "SnO", "contact": "TiS2", "face": null}, "system": "monolayer SnO on TiS₂", "channel": "SnO", "contact": "TiS₂", "contact_structure": "1T", "contact_face": "(0001)", "method": "One unstrained sheet on a slab of the contact, relaxed in r²SCAN+rVV10 by our DFT code, with 0.1 eV of Gaussian smearing, from a structure that the learned potential PET-MAD had chosen and relaxed. The free sheet's HSE06 band edges, with spin–orbit shifts from r²SCAN in VASP, are placed by the electrostatic potential at the sheet's innermost atoms. The values are the cells' weighted mean.", "check_against_measurements": {"summary": "Against published spectra of 18 monolayers on clean conductors (such as those of Bruix et al.), hole barriers were 0.20 eV off (root mean square, and 0.64 at worst), and the change from one channel to another 0.13 eV off, while three monolayer transistors' electron barriers (Xing et al. and Liu et al.) were 0.16 to 0.63 eV under the calculated ones. The change from one contact to another is much less sure: in those spectra it was 0.23 eV off, no better than predicting no change (0.20), and in devices, mostly of thicker flakes that were calculated as one sheet, it was 0.34 eV off against 0.42, a gain that rests on one laboratory's series, with only 5 of 14 large calculated changes measured at half their size or more. One more measured contact gave no result, as its relaxation didn't settle. A later comparison, with one spectrum each of MoSSe, WSSe, PtTe₂, phosphorene, arsenene and PbI₂ (such as that of Sakano et al.), was worse: their hole barriers were 0.38 eV off (0.73 for phosphorene), and a change of channel 0.41 eV, against 0.73 for predicting none. Beyond those, only the dichalcogenides of Mo and W, PtSe₂, InSe and GaSe were compared. The other properties, the metallic compounds and most of the other contacts weren't.", "properties": {"electron barrier": {"bar": "missed, with an error of 0.23 eV in a change of contact in spectra, against 0.20 for predicting no change, though it met the bar in devices and, over all the spectra, for a change of channel", "least_change_taken_as_resolved": "0.45 eV"}, "hole barrier": {"bar": "missed, with an error of 0.23 eV in a change of contact in spectra, against 0.20 for predicting no change, though it met the bar in devices and, over all the spectra, for a change of channel", "least_change_taken_as_resolved": "0.45 eV"}}, "failed": {"a barrier's change between two contacts, against spectra": "an error in a change of 0.23 eV, against a bar of 0.40 and 0.20 for predicting no change, though it beat that against devices"}}, "limits": "This is an ideal, clean and static contact to an undoped sheet, unlike a metal that is evaporated straight onto one. The free sheet's edges are moved rigidly, which leaves out the contact's screening of the gap and the mixing of their states. Barriers read from transistors can be far lower. Only pure Fe, Co and Ni have spin, and no charge density wave is looked for, though a contact's free top layer can relax into one. The sheet can shift one thin slab's work function by up to about 0.3 eV.", "definitions": "The electron barrier is the sheet's conduction edge less the Fermi level, and the hole barrier the Fermi level less its valence edge. The spacing is between the two facing planes of atoms. The work of separation parts the two without letting either relax.", "free_sheet": {"structure": "litharge type", "lattice_A": [3.755, 3.755], "ionisation_energy_eV": 6.131, "electron_affinity_eV": 2.143}, "values": {"electron_barrier_eV": 3.221, "hole_barrier_eV": 0.768, "work_function_of_slab_underside_eV": 5.972, "vacuum_level_change_on_adding_sheet_eV": -0.572, "rigid_work_of_separation_J_per_m2": 0.247, "spacing_between_outer_planes_A": 3.405}, "cells": [{"contact_thickness": "2 layers", "contact_strains": [0.0193, -0.0191], "area_A2": 211.49, "weight": 1, "values": {"electron_barrier_eV": 3.221, "hole_barrier_eV": 0.768, "work_function_of_slab_underside_eV": 5.972, "vacuum_level_change_on_adding_sheet_eV": -0.572, "rigid_work_of_separation_J_per_m2": 0.247, "spacing_between_outer_planes_A": 3.405}, "largest_force_eV_per_A": 0.008, "structure_from_learned_potential": {"cell_A": [[3.755, 15.019, 0.0], [-15.019, -3.755, 0.0], [0.0, 0.0, 28.593]], "symbols": ["Sn", "Sn", "O", "O", "Sn", "Sn", "O", "O", "Sn", "Sn", "O", "O", "Sn", "Sn", "O", "O", "Sn", "Sn", "O", "O", "Sn", "Sn", "O", "O", "Sn", "Sn", "O", "O", "Sn", "Sn", "O", "O", "Sn", "Sn", "O", "O", "Sn", "Sn", "O", "O", "Sn", "Sn", "O", "O", "Sn", "Sn", "O", "O", "Sn", "Sn", "O", "O", "Sn", "Sn", "O", "O", "Sn", "Sn", "O", "O", "S", "S", "S", "S", "S", "S", "S", "S", "S", "S", "S", "S", "S", "S", "S", "S", "S", "S", "S", "S", "S", "Ti", "Ti", "Ti", "Ti", "Ti", "Ti", "Ti", "Ti", "Ti", "Ti", "Ti", "Ti", "Ti", "Ti", "Ti", "Ti", "Ti", "Ti", "Ti", "Ti", "Ti", "S", "S", "S", "S", "S", "S", "S", "S", "S", "S", "S", "S", "S", "S", "S", "S", "S", "S", "S", "S", "S", "S", "S", "S", "S", "S", "S", "S", "S", "S", "S", "S", "S", "S", "S", "S", "S", "S", "S", "S", "S", "S", "Ti", "Ti", "Ti", "Ti", "Ti", "Ti", "Ti", "Ti", "Ti", "Ti", "Ti", "Ti", "Ti", "Ti", "Ti", "Ti", "Ti", "Ti", "Ti", "Ti", "Ti", "S", "S", "S", "S", "S", "S", "S", "S", "S", "S", "S", "S", "S", "S", "S", "S", "S", "S", "S", "S", "S"], "positions_A": [[-23.333, 4.587, 21.529], [-21.485, 6.48, 19.158], [-23.346, 6.477, 20.381], [-21.47, 4.603, 20.349], [-23.329, 8.345, 21.555], [-21.496, 10.236, 19.159], [-23.342, 10.23, 20.409], [-21.472, 8.359, 20.357], [-23.322, 12.1, 21.576], [-21.496, 13.99, 19.172], [-23.334, 13.987, 20.436], [-21.473, 12.11, 20.364], [-19.593, 4.615, 21.514], [-17.687, 6.488, 19.163], [-19.59, 6.488, 20.332], [-17.7, 4.62, 20.377], [-19.584, 8.366, 21.497], [-17.684, 10.232, 19.14], [-19.588, 10.237, 20.307], [-17.698, 8.365, 20.35], [-19.578, 12.104, 21.493], [-17.694, 13.981, 19.143], [-19.586, 13.982, 20.318], [-17.694, 12.108, 20.34], [-19.577, 15.852, 21.507], [-17.714, 17.74, 19.148], [-19.591, 17.736, 20.346], [-17.705, 15.864, 20.34], [-15.83, 4.614, 21.563], [-13.917, 6.48, 19.24], [-15.818, 6.488, 20.389], [-13.934, 4.607, 20.432], [-15.836, 8.367, 21.551], [-13.917, 10.236, 19.227], [-15.816, 10.236, 20.374], [-13.932, 8.362, 20.435], [-15.834, 12.118, 21.535], [-13.933, 14.012, 19.207], [-15.824, 13.999, 20.374], [-13.94, 12.127, 20.4], [-15.84, 15.883, 21.527], [-13.934, 17.767, 19.185], [-15.834, 17.758, 20.348], [-13.946, 15.894, 20.391], [-12.049, 4.598, 21.592], [-10.22, 6.478, 19.181], [-12.059, 6.482, 20.443], [-10.203, 4.598, 20.375], [-12.048, 8.361, 21.593], [-10.204, 10.234, 19.196], [-12.062, 10.243, 20.434], [-10.198, 8.357, 20.384], [-12.065, 12.126, 21.579], [-10.188, 13.986, 19.212], [-12.069, 14.005, 20.41], [-10.198, 12.115, 20.405], [-12.071, 15.882, 21.569], [-10.171, 17.742, 19.229], [-12.062, 17.758, 20.397], [-10.188, 15.867, 20.418], [0.002, 0.118, 15.773], [0.175, 3.516, 15.744], [-2.845, 2.06, 15.674], [-5.844, 0.637, 15.719], [-8.861, -0.801, 15.778], [-11.94, -2.229, 15.831], [0.352, 6.911, 15.719], [-2.654, 5.453, 15.682], [-5.655, 4.035, 15.732], [-8.688, 2.598, 15.793], [-11.769, 1.174, 15.834], [0.531, 10.301, 15.695], [-2.465, 8.849, 15.696], [-5.471, 7.43, 15.745], [-8.519, 5.997, 15.805], [-11.599, 4.578, 15.824], [0.715, 13.691, 15.682], [-2.277, 12.252, 15.709], [-5.288, 10.825, 15.763], [-8.353, 9.391, 15.819], [-11.435, 7.983, 15.805], [-0.854, 1.873, 14.31], [-0.675, 5.27, 14.286], [-3.713, 3.844, 14.261], [-6.75, 2.411, 14.324], [-9.792, 0.975, 14.399], [-12.833, -0.448, 14.401], [-0.496, 8.668, 14.268], [-3.532, 7.241, 14.274], [-6.571, 5.805, 14.344], [-9.615, 4.376, 14.403], [-12.655, 2.949, 14.39], [-0.318, 12.068, 14.258], [-3.352, 10.637, 14.291], [-6.394, 9.2, 14.367], [-9.438, 7.777, 14.404], [2.543, 10.101, 14.371], [-3.893, 0.447, 14.254], [-6.928, -0.985, 14.305], [-9.97, -2.424, 14.387], [-9.259, 11.175, 14.403], [2.72, 13.496, 14.342], [-1.915, 0.242, 12.889], [-1.747, 3.642, 12.872], [-4.825, 2.224, 12.869], [-7.869, 0.8, 12.935], [-10.88, -0.639, 12.988], [-13.885, -2.078, 12.963], [-1.581, 7.042, 12.863], [-4.649, 5.624, 12.883], [-7.686, 4.197, 12.949], [-10.694, 2.755, 12.991], [1.319, 5.072, 12.95], [-1.415, 10.442, 12.86], [-4.471, 9.023, 12.902], [-7.502, 7.593, 12.964], [-10.509, 6.151, 12.985], [1.497, 8.466, 12.932], [-4.999, -1.177, 12.861], [-4.293, 12.421, 12.919], [-7.314, 10.987, 12.978], [-10.321, 9.546, 12.975], [1.67, 11.862, 12.912], [0.0, 0.0, 9.825], [0.179, 3.397, 9.825], [-2.861, 1.967, 9.825], [-5.9, 0.536, 9.825], [-8.94, -0.894, 9.825], [-11.98, -2.324, 9.825], [0.358, 6.794, 9.825], [-2.682, 5.364, 9.825], [-5.722, 3.934, 9.825], [-8.761, 2.503, 9.825], [-11.801, 1.073, 9.825], [0.536, 10.192, 9.825], [-2.503, 8.761, 9.825], [-5.543, 7.331, 9.825], [-8.583, 5.9, 9.825], [-11.622, 4.47, 9.825], [0.715, 13.589, 9.825], [-2.324, 12.159, 9.825], [-5.364, 10.728, 9.825], [-8.404, 9.298, 9.825], [-11.443, 7.867, 9.825], [-0.894, 1.788, 8.413], [-0.715, 5.185, 8.413], [-3.755, 3.755, 8.413], [-6.794, 2.324, 8.413], [-9.834, 0.894, 8.413], [-12.874, -0.536, 8.413], [-0.536, 8.583, 8.413], [-3.576, 7.152, 8.413], [-6.616, 5.722, 8.413], [-9.655, 4.291, 8.413], [-12.695, 2.861, 8.413], [-0.358, 11.98, 8.413], [-3.397, 10.549, 8.413], [-6.437, 9.119, 8.413], [-9.477, 7.688, 8.413], [2.503, 10.013, 8.413], [-3.934, 0.358, 8.413], [-6.973, -1.073, 8.413], [-10.013, -2.503, 8.413], [-9.298, 11.086, 8.413], [2.682, 13.41, 8.413], [-1.967, 0.179, 7.0], [-1.788, 3.576, 7.0], [-4.828, 2.146, 7.0], [-7.867, 0.715, 7.0], [-10.907, -0.715, 7.0], [-13.947, -2.146, 7.0], [-1.609, 6.973, 7.0], [-4.649, 5.543, 7.0], [-7.688, 4.112, 7.0], [-10.728, 2.682, 7.0], [1.252, 5.006, 7.0], [-1.43, 10.371, 7.0], [-4.47, 8.94, 7.0], [-7.51, 7.51, 7.0], [-10.549, 6.079, 7.0], [1.43, 8.404, 7.0], [-5.006, -1.252, 7.0], [-4.291, 12.337, 7.0], [-7.331, 10.907, 7.0], [-10.371, 9.477, 7.0], [1.609, 11.801, 7.0]]}, "structure_after_dft": {"cell_A": [[3.755, 15.019, 0.0], [-15.019, -3.755, 0.0], [0.0, 0.0, 28.593]], "symbols": ["Sn", "Sn", "O", "O", "Sn", "Sn", "O", "O", "Sn", "Sn", "O", "O", "Sn", "Sn", "O", "O", "Sn", "Sn", "O", "O", "Sn", "Sn", "O", "O", "Sn", "Sn", "O", "O", "Sn", "Sn", "O", "O", "Sn", "Sn", "O", "O", "Sn", "Sn", "O", "O", "Sn", "Sn", "O", "O", "Sn", "Sn", "O", "O", "Sn", "Sn", "O", "O", "Sn", "Sn", "O", "O", "Sn", "Sn", "O", "O", "S", "S", "S", "S", "S", "S", "S", "S", "S", "S", "S", "S", "S", "S", "S", "S", "S", "S", "S", "S", "S", "Ti", "Ti", "Ti", "Ti", "Ti", "Ti", "Ti", "Ti", "Ti", "Ti", "Ti", "Ti", "Ti", "Ti", "Ti", "Ti", "Ti", "Ti", "Ti", "Ti", "Ti", "S", "S", "S", "S", "S", "S", "S", "S", "S", "S", "S", "S", "S", "S", "S", "S", "S", "S", "S", "S", "S", "S", "S", "S", "S", "S", "S", "S", "S", "S", "S", "S", "S", "S", "S", "S", "S", "S", "S", "S", "S", "S", "Ti", "Ti", "Ti", "Ti", "Ti", "Ti", "Ti", "Ti", "Ti", "Ti", "Ti", "Ti", "Ti", "Ti", "Ti", "Ti", "Ti", "Ti", "Ti", "Ti", "Ti", "S", "S", "S", "S", "S", "S", "S", "S", "S", "S", "S", "S", "S", "S", "S", "S", "S", "S", "S", "S", "S"], "positions_A": [[-23.333, 4.577, 21.443], [-21.503, 6.488, 19.08], [-23.354, 6.474, 20.298], [-21.479, 4.6, 20.239], [-23.345, 8.352, 21.466], [-21.514, 10.245, 19.084], [-23.364, 10.244, 20.314], [-21.496, 8.37, 20.255], [-23.34, 12.113, 21.482], [-21.494, 13.982, 19.09], [-23.344, 13.991, 20.317], [-21.485, 12.111, 20.272], [-19.612, 4.623, 21.426], [-17.707, 6.497, 19.09], [-19.612, 6.5, 20.237], [-17.722, 4.63, 20.284], [-19.608, 8.373, 21.414], [-17.693, 10.227, 19.073], [-19.603, 10.237, 20.212], [-17.709, 8.367, 20.277], [-19.587, 12.099, 21.412], [-17.69, 13.965, 19.071], [-19.584, 13.964, 20.225], [-17.692, 12.093, 20.264], [-19.573, 15.834, 21.422], [-17.715, 17.73, 19.075], [-19.582, 17.718, 20.264], [-17.698, 15.842, 20.245], [-15.847, 4.628, 21.474], [-13.925, 6.476, 19.15], [-15.827, 6.491, 20.278], [-13.948, 4.61, 20.335], [-15.834, 8.363, 21.458], [-13.91, 10.228, 19.145], [-15.806, 10.226, 20.269], [-13.927, 8.348, 20.323], [-15.826, 12.106, 21.447], [-13.924, 14.001, 19.133], [-15.811, 13.98, 20.274], [-13.926, 12.109, 20.3], [-15.84, 15.871, 21.438], [-13.948, 17.77, 19.113], [-15.84, 17.753, 20.266], [-13.95, 15.887, 20.289], [-12.053, 4.593, 21.49], [-10.207, 6.461, 19.101], [-12.055, 6.465, 20.323], [-10.195, 4.581, 20.276], [-12.046, 8.342, 21.493], [-10.204, 10.223, 19.12], [-12.053, 10.223, 20.338], [-10.189, 8.336, 20.281], [-12.062, 12.113, 21.494], [-10.207, 13.994, 19.139], [-12.072, 14.003, 20.336], [-10.205, 12.111, 20.297], [-12.085, 15.892, 21.487], [-10.194, 17.753, 19.15], [-12.084, 17.771, 20.307], [-10.21, 15.883, 20.32], [-0.001, 0.082, 15.725], [0.173, 3.479, 15.699], [-2.854, 2.032, 15.645], [-5.861, 0.604, 15.671], [-8.881, -0.832, 15.717], [-11.947, -2.258, 15.764], [0.35, 6.873, 15.676], [-2.666, 5.426, 15.648], [-5.675, 4.003, 15.677], [-8.704, 2.566, 15.732], [-11.778, 1.142, 15.768], [0.53, 10.266, 15.66], [-2.478, 8.822, 15.656], [-5.49, 7.398, 15.686], [-8.531, 5.965, 15.744], [-11.608, 4.544, 15.763], [0.714, 13.659, 15.649], [-2.292, 12.222, 15.664], [-5.306, 10.792, 15.7], [-8.361, 9.363, 15.756], [-11.437, 7.946, 15.748], [-0.876, 1.85, 14.281], [-0.697, 5.245, 14.261], [-3.729, 3.812, 14.235], [-6.767, 2.382, 14.268], [-9.813, 0.956, 14.344], [-12.854, -0.479, 14.341], [-0.516, 8.639, 14.246], [-3.55, 7.211, 14.24], [-6.588, 5.779, 14.283], [-9.636, 4.353, 14.354], [-12.676, 2.92, 14.332], [-0.335, 12.035, 14.237], [-3.371, 10.608, 14.248], [-6.411, 9.177, 14.304], [-9.457, 7.748, 14.352], [2.521, 10.075, 14.32], [-3.909, 0.413, 14.234], [-6.946, -1.015, 14.258], [-9.989, -2.443, 14.326], [-9.277, 11.144, 14.348], [2.699, 13.474, 14.302], [-1.927, 0.214, 12.865], [-1.758, 3.613, 12.85], [-4.827, 2.189, 12.841], [-7.874, 0.766, 12.889], [-10.891, -0.667, 12.936], [-13.902, -2.108, 12.922], [-1.589, 7.012, 12.84], [-4.649, 5.589, 12.848], [-7.694, 4.163, 12.902], [-10.705, 2.728, 12.941], [1.301, 5.042, 12.911], [-1.418, 10.411, 12.836], [-4.472, 8.989, 12.86], [-7.51, 7.561, 12.914], [-10.52, 6.122, 12.94], [1.482, 8.438, 12.898], [-5.002, -1.21, 12.837], [-4.295, 12.387, 12.875], [-7.323, 10.957, 12.926], [-10.334, 9.517, 12.932], [1.657, 11.835, 12.882], [0.0, 0.0, 9.946], [0.179, 3.397, 9.946], [-2.861, 1.967, 9.946], [-5.9, 0.536, 9.946], [-8.94, -0.894, 9.946], [-11.98, -2.324, 9.946], [0.358, 6.794, 9.946], [-2.682, 5.364, 9.946], [-5.722, 3.934, 9.946], [-8.761, 2.503, 9.946], [-11.801, 1.073, 9.946], [0.536, 10.192, 9.946], [-2.503, 8.761, 9.946], [-5.543, 7.331, 9.946], [-8.583, 5.9, 9.946], [-11.622, 4.47, 9.946], [0.715, 13.589, 9.946], [-2.324, 12.159, 9.946], [-5.364, 10.728, 9.946], [-8.404, 9.298, 9.946], [-11.443, 7.867, 9.946], [-0.894, 1.788, 8.54], [-0.715, 5.185, 8.54], [-3.755, 3.755, 8.54], [-6.794, 2.324, 8.54], [-9.834, 0.894, 8.54], [-12.874, -0.536, 8.54], [-0.536, 8.583, 8.54], [-3.576, 7.152, 8.54], [-6.616, 5.722, 8.54], [-9.655, 4.291, 8.54], [-12.695, 2.861, 8.54], [-0.358, 11.98, 8.54], [-3.397, 10.549, 8.54], [-6.437, 9.119, 8.54], [-9.477, 7.688, 8.54], [2.503, 10.013, 8.54], [-3.934, 0.358, 8.54], [-6.973, -1.073, 8.54], [-10.013, -2.503, 8.54], [-9.298, 11.086, 8.54], [2.682, 13.41, 8.54], [-1.967, 0.179, 7.131], [-1.788, 3.576, 7.131], [-4.828, 2.146, 7.131], [-7.867, 0.715, 7.131], [-10.907, -0.715, 7.131], [-13.947, -2.146, 7.131], [-1.609, 6.973, 7.131], [-4.649, 5.543, 7.131], [-7.688, 4.112, 7.131], [-10.728, 2.682, 7.131], [1.252, 5.006, 7.131], [-1.43, 10.371, 7.131], [-4.47, 8.94, 7.131], [-7.51, 7.51, 7.131], [-10.549, 6.079, 7.131], [1.43, 8.404, 7.131], [-5.006, -1.252, 7.131], [-4.291, 12.337, 7.131], [-7.331, 10.907, 7.131], [-10.371, 9.477, 7.131], [1.609, 11.801, 7.131]]}}], "notes_on_the_results": {"notes": ["the contact's top layer has distorted, by up to 0.07 Å, as in a charge density wave that fits this cell or by the sheet's pull, while the slab's bottom was held flat, so the barriers and the step in the vacuum level include any change that this makes in the contact"]}, "run_times": ["starting structure from the learned potential PET-MAD (186 atoms): 77 s on 16 vCPUs (AMD EPYC).", "r²SCAN+rVV10 relaxation in our DFT code (186 atoms): 1,138 s on 60 vCPUs (AMD EPYC).", "r²SCAN+rVV10 single point in our DFT code (186 atoms): 190 s on 60 vCPUs (AMD EPYC).", "r²SCAN+rVV10 single points on the whole and its two parts in our DFT code (186 atoms): 351 s on 60 vCPUs (AMD EPYC)."]}